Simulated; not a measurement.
{"material": "amorphous Ta₇₇Ti₁₆Nb₇ oxide", "nominal_atomic_percent": {"Nb": 2.05, "O": 70.76, "Ta": 22.51, "Ti": 4.68}, "how_its_cells_were_made": "The learned potential PET-MAD-S 1.6 cooled 6 melts of about 98 atoms (starting temperature 3700 to 4400 K) at 80 to 97 K/ps, with its pressure corrected to DFT's, to 45% of their starting temperature, and then to 300 K in a few ps. VASP, in r²SCAN+rVV10 without spin, then relaxed each glass's atoms and volume at 0 K. Springs kept the hot anions from pairing. So fast a quench leaves more disorder than a real glass has, and the composition may really crystallise or unmix.", "cell": "Number 2 of 6. One cell's values scatter about the glass's.", "atoms_in_the_cell": {"Nb": 2, "O": 68, "Ta": 22, "Ti": 4}, "structure": {"method": "A learned potential's quench, last relaxed in r²SCAN+rVV10 by our DFT code.", "cubic_cell_side_angstrom": 10.777, "positions_angstrom": {"Nb": [[8.06, 7.47, 0.26], [4.99, 1.35, 9.48]], "O": [[1.81, 0.24, 7.83], [3.19, 0.76, 4.86], [1.98, 4.6, 0.78], [0.75, 9.21, 9.11], [8.78, 7.48, 2.2], [8.21, 8.34, 4.66], [8.59, 1.22, 0.29], [4.56, 5.08, 8.7], [2.74, 9.52, 0.09], [1.67, 3.39, 3.29], [5.33, 10.04, 0.12], [5.51, 0.35, 4.0], [3.24, 1.18, 10.14], [6.08, 8.58, 8.6], [2.48, 4.11, 9.37], [8.53, 6.34, 6.21], [9.97, 3.36, 8.53], [9.97, 1.2, 6.82], [2.59, 5.75, 6.9], [6.55, 1.19, 6.39], [6.65, 3.18, 4.8], [5.88, 1.72, 0.35], [6.3, 2.88, 8.7], [9.11, 3.56, 5.53], [0.46, 5.41, 2.7], [2.47, 6.15, 4.12], [9.93, 7.18, 0.02], [7.07, 4.04, 2.09], [2.03, 6.84, 9.96], [4.36, 3.87, 5.98], [6.54, 5.94, 3.95], [0.77, 8.2, 2.22], [7.33, 6.39, 9.65], [0.71, 7.49, 7.13], [5.32, 8.32, 3.92], [8.17, 9.5, 6.9], [4.61, 10.62, 8.39], [7.78, 3.92, 10.44], [3.17, 8.53, 8.21], [10.67, 7.34, 4.8], [7.12, 9.7, 2.26], [0.47, 4.73, 5.58], [5.31, 9.62, 6.17], [1.61, 3.04, 7.12], [5.33, 4.72, 0.24], [3.75, 6.13, 1.6], [6.88, 4.56, 7.01], [0.17, 5.42, 9.07], [0.79, 1.95, 9.82], [0.7, 10.77, 3.63], [9.34, 7.71, 8.25], [9.45, 2.78, 2.85], [10.73, 9.62, 6.1], [6.87, 0.39, 9.18], [2.48, 0.93, 2.03], [0.33, 2.13, 4.85], [7.93, 9.22, 10.66], [4.22, 2.36, 7.86], [0.53, 10.64, 0.62], [6.51, 6.98, 1.53], [10.09, 3.75, 0.64], [9.11, 5.33, 3.81], [4.27, 4.18, 2.99], [8.57, 0.41, 4.54], [2.68, 8.94, 5.59], [3.25, 9.4, 2.95], [7.26, 1.48, 2.33], [4.59, 7.18, 10.29]], "Ta": [[3.36, 5.64, 10.43], [1.57, 0.23, 9.83], [5.63, 5.2, 2.22], [1.82, 9.75, 1.79], [3.15, 4.07, 7.49], [0.19, 7.3, 9.22], [9.39, 8.09, 6.37], [6.53, 10.11, 7.57], [0.56, 3.81, 10.04], [4.46, 8.87, 9.61], [7.76, 5.02, 5.19], [1.76, 9.26, 7.22], [4.19, 9.73, 4.64], [7.05, 8.09, 3.24], [8.41, 2.88, 1.15], [10.52, 3.94, 3.85], [7.01, 0.12, 0.67], [1.95, 1.47, 3.69], [6.43, 4.72, 9.42], [6.99, 1.36, 4.18], [5.83, 2.94, 6.76], [10.5, 2.98, 6.84]], "Ti": [[2.57, 5.05, 2.61], [1.45, 6.3, 5.58], [10.39, 7.04, 3.01], [10.24, 0.38, 5.17]]}}, "density": {"method": "The volume that VASP's r²SCAN+rVV10 gave after the learned potential's quench.", "known_error": "It was 4% from the measured density (root mean square) in 45 oxide glasses and dense films.", "g_per_cm3": 7.22}, "thermal_conductivity": {"method": "Calculated by the harmonic theory of Allen and Feldman, in r²SCAN+rVV10 without spin, by our plane-wave PAW DFT code. That relaxed the cell's atoms again at its volume, to 0.003 eV/Å, and found its force constants by perturbation theory, at 500 eV and Γ. They were interpolated to 4×4×4 wavevectors, with the long-ranged forces of the Born charges. A mode's diffusivity sums its couplings to the others by the heat flux, and we gave that sum's delta function a Gaussian's standard deviation of 1.2 meV, which is four spacings of the lower half of the modes. The modes have Bose–Einstein statistics, and the structure is frozen at every temperature. Anharmonicity, the long free paths of sound waves, any electrons' heat and a film's interfaces are left out.", "known_error": "It usually reads low, and it failed its check on films. For about 55 bulk oxide glasses at room temperature, it gave a median 0.8 of the measured value, and 0.65 to 1.1 for eight in ten. About a quarter of those were measured as diffusivities, which we multiplied by our own heat capacities. For 19 oxide and nitride films the median was 0.8 too, but that range was 0.5 to 1.6, and it predicted the changes between one laboratory's films no better than assuming none. In–Zn and In–Ga–Zn oxides read 0.45 to 0.75, and no oxide of Hf or Zr could be checked. Other temperatures are nearly unchecked, and the cold values can be much lower still, as Si₃N₄'s was at 100 K.", "at_300_k_w_per_m_k": 0.723, "along_x_y_and_z_at_300_k_w_per_m_k": [0.769, 0.674, 0.728], "by_temperature_w_per_m_k": {"100 K": 0.352, "150 K": 0.488, "200 K": 0.591, "250 K": 0.667, "300 K": 0.723, "400 K": 0.797, "500 K": 0.84, "600 K": 0.866}}, "dielectric_response": {"method": "Perturbation theory in r²SCAN+rVV10 by our DFT code, on a shifted 2×2×2 mesh, with the ions' part from the harmonic modes at Γ. One soft mode can dominate that part in a cell.", "known_error": "These weren't themselves checked against measurements. In 356 oxide cells both constants were a median 2% above those of a method in VASP, whose static constant erred by about 25% against measured oxides. That one was 1.6 to 1.8 times too high for five of nine films with much La or Zr, and only 0.4 to 0.6 of the four highest measured constants, those of Nb₂O₅, SrTa₂O₆, LaLuO₃ and a bismuth borate.", "electronic_dielectric_constant": 4.67, "static_dielectric_constant": 22.7, "mean_born_charges_e": {"Nb": 5.77, "O": -2.54, "Ta": 6.38, "Ti": 5.17}}, "run_times": ["r²SCAN+rVV10 relaxation, perturbation theory with a field and Allen–Feldman sums in our DFT code (96 atoms): 508 s on 16 vCPUs (AMD EPYC)."]}